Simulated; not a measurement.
{"film": "amorphous Ga–Zn oxide (Ga:Zn = 1:1)", "defect": "an oxygen vacancy", "series": "Oxygen vacancies in amorphous Ga–Zn oxide (Ga:Zn = 1:1), from site to site", "method": "Plane-wave PAW DFT in our DFT code, at the one k-point (¼, ¼, ¼) and at the film's own fixed lattice. r²SCAN found the structures, with the middle of a smooth cutoff at 330 eV in the searches and then at 540 eV. HSE06, DD-PBE0 and HISS are single points at those structures, at 510 eV. DD-PBE0 has 1/ε∞ = 0.306 of exact exchange, by the film's calculated ε∞, and HISS is a double range-separated hybrid. An even number of electrons was relaxed without spin, and then tested for a lower magnetic state in r²SCAN, but in the hybrids only at saddles with a narrow gap. \"HSE06, relaxed\" is no single point, but has each structure converged again in HSE06. At each charge DFT relaxed starting structures about the site, and for a full shell that stayed there a learned potential proposed more. The lowest form at the site was taken, which needn't be the lowest in the cell. Where hops were searched, it then settled, step by step, into any lower minimum that it reaches with its electrons kept, either over less than 0.2 eV or, if that minimum is no hop away, by a way no higher than its lowest hop. Values are for the settled form unless they say otherwise. A vacancy lies at that O site of the perfect film which is left over when all O are matched to those by the least movement, so it can move while trapped electrons stay on some of the same metals. An ionised one often settles at another site, and its main level then includes that move. Annealing, which wasn't done, would let an ionised one find lower sites and the glass close up further about it, and so raise its levels. A formation energy has the Fermi level at the conduction edge, counts O from ½O₂ and H from ½H₂ at rest, and has Kumagai and Oba's correction for a charge's images. A level (q/q′) is the Fermi level at which those charges tie. Levels are counted from the same method's conduction edge in the perfect cell, with its atoms at rest, so a negative one is in the gap and a positive one in the band. That edge is at Γ, from a 2×2×2 mesh. Electrons that spread over more than a quarter of the atoms are the band's, and give no value. Atoms' shares and charges, lengths and harmonic wavenumbers are r²SCAN's. A free energy adds the ideal gas and three modes for each atom that comes or goes, and no other change in the film's vibrations or edges. To see whether the glass itself had relaxed, each full shell's form was undone, with any missing O put back in the best of up to 25 holes. A form one hop away wasn't, and may include such a gain. It's the end of one of the lowest few hops, and others may end lower. In, Ga and Zn count as bonded to O within 2.65, 2.35 and 2.5 Å, and to H within 2.45, 2.2 and 2.25. A bond to O is broken or made if it passes that by 0.15 Å on both sides. Coordinates are in Å from the O, the vacant site, the H or the middle of two H.", "film's_making": "The film is modelled by 8 cubic, periodic and stoichiometric cells of 162 atoms, with no surface and no hydrogen of their own. A learned potential cooled each from a melt, at 10 K/ps from 1,900 to 700 K, at no pressure. r²SCAN relaxed the cells to zero pressure, though a cube keeps a shear stress of about 1 GPa, and aged them: it put a vacancy (neutral, and +2) or a proton at each O, or a hydride beside each metal atom, relaxed, undid that and relaxed again, and kept any form that was over 0.04 eV lower with no O–O or metal–metal bond. A wider search can still find lower ones. A sputtered or ALD film isn't made so, and its structure may differ.", "known_errors": "At 34 sites r²SCAN's search was repeated with twice the effort and another seed. Of their 60 forms, 49 kept their energy within 0.05 eV. Seven came out lower, by up to 0.4 eV (about 30% of r²SCAN's gap), and four higher, by up to 0.75. Forms in five compositions were relaxed again in cells eight times as large, in r²SCAN at the lower cutoff and with no new search. Some bare vacancies then gave their electrons to the band, and fell by 0.4 to 1.5 eV (30% of r²SCAN's gap or more), so the small cell can hold forms that a film wouldn't. They were all three neutral ones whose filled level lay within 0.3 eV of the conduction edge, three of 13 from there to 0.7, and seven of nine at +1 within 0.6, but none of 13 deeper forms. With electrons kept at the defect, 39 levels moved by 0.05 eV (root mean square; 4% of that gap), and 81 formation energies by 0.06, but 20 others, in which more than five atoms move over 0.5 Å, by 0.18 (15%). At the same structures, 16 r²SCAN levels differed in VASP by 0.04 eV, and 40 formation energies by 0.07 (root mean squares; 3 and 5% of the gap). From each method's conduction edge, 29 levels lay on average 0.57 eV higher in r²SCAN than in the RPA with G₀W₀'s edge, and 0.40 higher in HSE06 (19 and 14% of G₀W₀'s gap). DD-PBE0's and HISS's differed from the RPA's by 2 and 5% of it (root mean squares), though their gaps are 17% wider. Where the ionised vacancy barely stays at its site, how far it settles depends on the search. ", "lab_check": "We found no measured thermodynamic level or formation energy of this defect in an amorphous film, so those and their trends with composition are unchecked. In crystalline ZnO, each method makes the vacancy deep, with no stable +1 charge, as is observed. Its filled level's depth there was 32% (1.0 eV) less than its absorption peak's energy in HSE06, which misses our bar of 0.8 eV, and 9 to 11% less in DD-PBE0 and HISS. With no bar set, 53 neutral vacancies' filled levels in amorphous InGaZnO₄ were compared with the mean optical depths of states in two sorts of transistor, which were put down to vacancies only by comparison with DFT. On average HSE06's were 17 and 31% too shallow, DD-PBE0's 36 and 13% too deep, and HISS's within 15%. HSE06's gap of amorphous InGaZnO₄ is 21% under measured ones, and DD-PBE0's and HISS's are 8 to 9% over.", "cell": {"atoms": "Ga36 Zn36 O90", "side_Å": 12.66, "film's_density_g/cm³": 5.17}, "site": "cell 6, site 89 (Ga2Zn), an O that was chosen at random, apart from its cell's others", "that_O_in_the_perfect_film": {"its_metals_(and_how_many_O_each_has)": "Ga at 1.83 Å (4 O), Ga at 1.88 Å (4 O), Zn at 1.99 Å (4 O)", "Bader_charge_e": -1.32, "electron's_potential_energy_over_the_mean_at_O_eV": -0.41, "atoms_within_3.5_Å_xyz": "O 0.00 0.00 0.00; Ga 0.05 0.97 1.56; Ga 0.47 -1.82 0.02; Zn -0.07 0.88 -1.78; Zn -2.50 -1.53 0.11; O 2.92 -0.43 0.05; O -1.05 -2.77 0.11; O 1.73 1.83 1.70; O 1.44 -2.26 -1.48; O 1.87 0.68 -2.34; O 0.02 -0.10 3.12; O -1.18 2.25 1.82; O 1.38 -2.27 1.65; O -2.45 -0.57 1.89; Ga 2.64 -0.89 -1.72; O -1.63 2.09 -1.99; O -2.78 -0.67 -1.72; O -0.42 -0.18 -3.34; Ga 3.12 1.35 0.55"}, "cell's_gap_eV": {"r²SCAN": 1.76, "HSE06": 2.97, "DD-PBE0": 4.23, "HISS": 3.91, "HSE06, relaxed": 2.98}, "calculated_static_permittivity_in_the_correction": 10.8, "charges": [{"charge": "+2", "starting_structures": "30, of which 11 went to another place or bonding", "has_settled_at_another_O_site": {"its_metals_(and_how_many_O_each_has)": "Ga at 1.85 Å (4 O), Ga at 1.86 Å (4 O), Zn at 2.11 Å (4 O)", "Bader_charge_e": -1.32, "electron's_potential_energy_over_the_mean_at_O_eV": 0.11}, "from_the_chosen_site_Å": 2.96, "film's_change": {"furthest_move": "O by 2.87 Å", "move_over_0.5_Å": "8 O and 1 Ga", "bonds_broken": "3 Ga–O and 3 Zn–O", "bonds_made": "5 Ga–O and 2 Zn–O"}, "atoms_within_3.5_Å_xyz": "O -0.22 0.92 -1.22; Ga 0.28 -0.85 -1.48; O 1.33 -1.35 0.12; Ga 0.06 1.95 0.38; O 1.00 0.84 1.58; Zn 0.33 -0.97 2.04; Ga 2.49 0.12 0.61; O -1.26 -1.84 -1.41; Ga -2.37 -1.35 -0.05; O -1.45 -1.71 1.62; O -2.81 0.48 -0.01; O 2.80 1.00 -0.92; O -1.28 2.38 1.57; Ga 0.36 2.34 -2.39; O 1.22 -0.93 -3.05; O 0.50 3.34 -0.75", "formation_energy_eV": {"r²SCAN": 3.05, "HSE06": 3.44, "DD-PBE0": 4.6, "HISS": 4.56, "HSE06, relaxed": 3.47}, "of_which_the_images'_correction_in_r²SCAN_eV": 0.45, "formation_energy_at_the_chosen_site,_before_it_settles_eV": {"r²SCAN": 5.19, "HSE06": 5.63, "DD-PBE0": 6.73, "HISS": 6.6, "HSE06, relaxed": 5.64}}, {"charge": "+1", "starting_structures": "3, of which 1 gave electrons to the conduction band", "trapped_electrons": {"of_the_highest_filled_level": "Ga with 3 O has 38% (and gains 0.58 e), Zn with 3 O has 10% (and gains 0.12 e)", "closest_of_those_metals": "Ga–Zn at 3.40 Å, against 3.34 in the perfect film"}, "film's_change": {"furthest_move": "Ga by 0.96 Å", "move_over_0.5_Å": "1 Ga and 1 O", "bonds_broken": "1 Zn–O", "bonds_made": "1 Ga–O and 1 Zn–O"}, "trapped_electrons'_Kohn–Sham_level_eV": {"r²SCAN": -1.43, "HSE06": -2.15, "DD-PBE0": -3.29, "HISS": -2.82, "HSE06, relaxed": -2.11}, "formation_energy_eV": {"r²SCAN": 5.32, "HSE06": 5.55, "DD-PBE0": 6.16, "HISS": 6.24, "HSE06, relaxed": 5.56}, "of_which_the_images'_correction_in_r²SCAN_eV": 0.14}, {"charge": "0", "starting_structures": "30", "trapped_electrons": {"of_the_highest_filled_level": "Ga with 3 O has 25% (and gains 0.82 e), Zn with 3 O has 19% (and gains 0.40 e)", "closest_of_those_metals": "Ga–Zn at 2.59 Å, against 3.34 in the perfect film"}, "film's_change": {"furthest_move": "Ga by 0.92 Å", "move_over_0.5_Å": "1 Ga and 1 O", "bonds_broken": "1 Zn–O", "bonds_made": "1 Ga–O and 1 Zn–O"}, "atoms_within_3.5_Å_xyz": "Ga 0.02 1.04 1.15; Zn -0.10 0.83 -1.43; Ga 0.60 -2.75 -0.01; O -1.17 -2.64 0.13; Zn -2.59 -1.42 0.10; O -0.04 -0.03 2.96; O 2.93 -0.42 0.09; O 1.86 0.68 -2.25; O 1.72 1.90 1.65; O -0.40 -0.14 -3.10; O -1.16 2.32 1.80; O -2.52 -0.56 1.88; O 1.50 -2.38 -1.52; O 1.42 -2.35 1.66; Ga 2.60 -0.91 -1.66; O -1.67 2.11 -2.01; O -2.87 -0.66 -1.73; Ga 3.12 1.38 0.55", "trapped_electrons'_Kohn–Sham_level_eV": {"r²SCAN": -1.48, "HSE06": -2.25, "DD-PBE0": -3.37, "HISS": -2.87, "HSE06, relaxed": -2.22}, "formation_energy_eV": {"r²SCAN": 4.34, "HSE06": 4.23, "DD-PBE0": 4.33, "HISS": 4.65, "HSE06, relaxed": 4.22}}], "level_(+2/0)_from_the_conduction_edge_eV": {"r²SCAN": 0.64, "HSE06": 0.39, "DD-PBE0": -0.13, "HISS": 0.05, "HSE06, relaxed": 0.38}, "stable_charge_at_the_conduction_edge,_before_any_hop": {"r²SCAN": "+2", "HSE06": "+2", "DD-PBE0": "0", "HISS": "+2", "HSE06, relaxed": "+2"}, "those_methods_agree_on_it": false, "levels_with_every_charge_at_the_chosen_site_eV": {"(+2/0)": {"r²SCAN": -0.43, "HSE06": -0.7, "DD-PBE0": -1.2, "HISS": -0.98, "HSE06, relaxed": -0.71}, "(+2/+1)": {"r²SCAN": 0.13, "HSE06": -0.08, "DD-PBE0": -0.57, "HISS": -0.36, "HSE06, relaxed": -0.08}, "(+1/0)": {"r²SCAN": -0.98, "HSE06": -1.32, "DD-PBE0": -1.82, "HISS": -1.6, "HSE06, relaxed": -1.34}}, "correlation_energy_U_there,_the_second_electron's_level_less_the_first's_eV": {"r²SCAN": -1.12, "HSE06": -1.24, "DD-PBE0": -1.25, "HISS": -1.24, "HSE06, relaxed": -1.25}, "repeats": [{"method": "r²SCAN in VASP 6.6.1, with its usual PAW potentials (In_d, Ga_d, Zn, O and H), at 600 eV and at the same k-point and structures. Where a filled level lies within 0.5 eV of the conduction edge, the lower of a singlet and a triplet is taken. A charged cell's PBEsol start warns of BRMIX, as it begins from neutral atoms. The gases, the alignment, the gap and the edge are VASP's own, the last two from a run at Γ alone.", "cell's_gap_eV": 1.72, "formation_energy_by_charge_eV": {"+2": 3.06, "0": 4.36}, "level_(+2/0)_from_the_conduction_edge_eV": 0.65}], "notes": ["At charge +2, a plain relaxation, as the O left it, took the vacancy to another site, and lower than its form at the chosen site settled, so it settled from there instead."], "note_on_the_runs": "A run of rough relaxations has up to four, with the time of all and the steps of the longest.", "run_times": ["rough r²SCAN relaxations of a search, in our DFT code, 35 runs (161 to 162 atoms): 56 to 1,837 s each on 4 vCPUs (AMD EPYC, Intel Xeon).", "relaxations with a learned potential, and not DFT, 2 runs (161 atoms): 5 to 7 s each on one shared H100.", "r²SCAN relaxation and single point, in our DFT code, 6 runs (161 to 162 atoms): 161 to 550 s each on 8 vCPUs (AMD EPYC, Intel Xeon).", "single points in HSE06, DD-PBE0, HISS, with the search for lower states, in our DFT code, 5 runs (161 to 162 atoms): 51 to 118 s each on one H100.", "HSE06 relaxation and single point, in our DFT code, 5 runs (161 to 162 atoms): 20 to 44 s each on one H100.", "the molecule O₂ in each method, in our DFT code (2 atoms): 79 s on one H200.", "r²SCAN force constants by finite differences, in our DFT code (162 atoms): 199 s on 8 vCPUs (AMD EPYC).", "single points in r²SCAN, HSE06, DD-PBE0, HISS, with the search for lower states, in our DFT code (162 atoms): 131 s on one H100.", "single points in HSE06, with the search for lower states, in our DFT code (162 atoms): 38 s on one H100."]}